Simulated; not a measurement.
{"formula": "Tm3CuSiS7", "space_group": "P6_3", "property": "relaxed structure and formation energy", "method": {"name": "r²SCAN", "program": "our DFT code", "known_error": "On compounds of trivalent lanthanides with 4f in the core in our tests, it missed measured volumes by 1.5% and five formation enthalpies by 0.1 eV per atom on average. Its competing phases and elements may have used any of our builds. Put on one zero, their energies agreed within 0.13 meV per atom in nine of ten, but about one magnetic run in fifty ended in another state."}, "notes": ["A learned potential took the relaxation's first steps, and DFT finished it. No distortion of lower symmetry was looked for, except any that an order of spins or orbitals brings, so the crystal may be unstable against one.", "The hull is built from a list of measured and predicted phases of these elements, in the same method. Most of those were relaxed by a learned potential and then loosely by DFT, which in a few left the potential's cell as it was.", "A label such as S1 counts that element's sites, in the structure's order.", "Our list of phases has no other structure of this formula, so none was compared.", "Tm is calculated as trivalent, with its 4f electrons held in the core, so their moment and levels are left out. Its PAW file is pslibrary's, regenerated with an added f projector that was set by agreement with VASP.", "Holding 4f in the core leaves false steps in formation energy from one lanthanide to the next. The energy above the hull mostly cancels these steps. A frozen 4f shell overstates the lanthanides' contraction. In our r²SCAN tests against measured cells, insulators' volumes were typically 2% too large with Pr or Nd and 1 to 2% too small with Dy to Tm, against 0.5% too large with Y, La or Lu. Tm's empty 4f level may really lie below the conduction band, and narrow the gap.", "r²SCAN puts Cu's and Ag's filled d levels too high, so such a compound's gap is typically 0.6 to 1.1 eV too narrow, and can close."], "values": {"formation_energy_eV_per_atom": -1.743, "energy_above_hull_meV_per_atom": 0, "band_gap_eV": 2.27, "gap_is_direct": false, "least_direct_gap_eV": 2.51, "density_g_per_cm3": 5.86, "volume_Å3_per_atom": 19.44, "magnetic_order_without_4f_moments": "none", "dimensions_of_bonding": 3, "is_polar": true, "nearest_neighbours_Å": {"Si–S": 2.11, "Cu–S": 2.21, "Tm–S": 2.71}, "neighbours": {"Tm": "8 S at 2.71 to 3.21 Å and 1 Cu at 3.07 Å", "Cu": "3 S at 2.21 Å, 2 Cu at 2.85 Å and 3 Tm at 3.07 Å [CuS₃ trigonal plane]", "Si": "4 S (1 at 2.11 and 3 at 2.13 Å) [SiS₄ tetrahedron, angles 105 to 114°]", "S1": "1 Si at 2.11 Å and 3 Tm at 2.91 Å", "S2": "1 Cu at 2.21 Å and 4 Tm (3 at 2.71 to 2.77 and 1 at 3.21 Å)", "S3": "1 Si at 2.13 Å and 3 Tm (1 at 2.75, 1 at 2.84 and 1 at 3.00 Å)"}, "shortest_distances_of_other_pairs_Å": {"Tm–Si": 3.52}, "lowest_mixture_of_other_formulas": [{"formula": "Tm2S3", "space_group": "Ia-3", "share_of_atoms": 0.625, "formation_energy_eV_per_atom": -2.407, "structure_is_from": "the Materials Project"}, {"formula": "Cu5Si2S7", "space_group": "C2", "share_of_atoms": 0.212, "formation_energy_eV_per_atom": -0.55, "structure_is_by_analogy": true}, {"formula": "SiS2", "space_group": "Ibam", "share_of_atoms": 0.153, "formation_energy_eV_per_atom": -0.759, "structure_is_from": "the Materials Project"}, {"formula": "Cu4Si", "space_group": "P2_13", "share_of_atoms": 0.009, "formation_energy_eV_per_atom": -0.081, "structure_is_from": "our own calculations"}], "energy_above_that_mixture_meV_per_atom": -5}, "structure": {"cell": {"a": 9.715, "c": 5.71}, "sites": [["Tm", "6c", 0.1349, 0.3585, 0], ["Cu", "2a", 0, 0, 0.4341], ["Si", "2b", "1/3", "2/3", 0.5888], ["S", "2b", "1/3", "2/3", 0.2196], ["S", "6c", 0.1012, 0.2602, 0.4565], ["S", "6c", 0.1036, 0.5793, 0.7398]], "relaxed_in": "r²SCAN", "before_relaxation": {"source": "a guess, made by putting other elements into another crystal's structure, and relaxing or resizing it with learned potentials", "space_group": "P6_3", "cell": {"a": 9.76, "c": 5.674}, "sites": [["Tm", "6c", 0.1287, 0.3572, 0], ["Cu", "2a", 0, 0, 0.4505], ["Si", "2b", "1/3", "2/3", 0.5878], ["S", "2b", "1/3", "2/3", 0.2155], ["S", "6c", 0.0958, 0.2603, 0.4681], ["S", "6c", 0.1044, 0.5827, 0.7404]]}}, "notes_on_the_results": {"notes": ["Through its 8 S, Tm shares faces with 2 Tm, edges with 4 Tm, 1 Cu and 1 Si, and corners with 6 Tm, 2 Cu and 2 Si. Through its 3 S, Cu shares edges with 3 Tm, and corners with 6 Tm. Through its 4 S, Si shares edges with 3 Tm, and corners with 6 Tm.", "The formation energy is relative to hcp Tm (taken without spin, though weak 5d moments would lower that metal by about 25 meV per atom in r²SCAN with 4f frozen), fcc Cu, diamond Si and orthorhombic S₈.", "The Cu₅Si₂S₇ in the mixture lies 8 meV per atom below a measured form, which is in space group Cc (COD 2107232).", "The relaxed crystal is itself among the listed phases, one built by analogy with a form of Er₃CuSiS₇.", "No moments survive from a start with parallel spins.", "The band gap is indirect, from a point near k = (0, 0, 0.31) to K. The least direct gap lies at a point near k = (0.33, 0.27, 0). Here k is in the reciprocal axes of the conventional cell."]}, "run_times": {"relaxation_and_ground_state": ["The learned potential PET-OMat, first guess at the structure, which DFT may not use (24 atoms): 10 s on 4 vCPUs (AMD EPYC).", "Our DFT code, r²SCAN single point (24 atoms, 36 k-points, spin-polarised): 60 s on 4 vCPUs (Intel Xeon).", "Our DFT code, r²SCAN single point (24 atoms, 112 k-points): 19 s on 16 vCPUs (Intel Xeon).", "Our DFT code, r²SCAN relaxation (24 atoms, 36 k-points, 7 steps): 34 s on 16 vCPUs (Intel Xeon).", "Our DFT code, r²SCAN single point with band energies, 3 runs (24 atoms, 36 k-points): from 15 s (bands at 23 k-points) to 30 s (bands at 55 k-points) on 16 vCPUs (Intel Xeon), summing to 63 s.", "Together these used 36 vCPU-minutes."]}}